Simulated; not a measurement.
{"formula": "SrLaAuTe2S", "space_group": "Cmcm", "property": "Bader charges", "method": {"name": "r²SCAN+rVV10, with Bader's analysis of the density", "program": "our DFT code", "known_error": "In our tests on over 100 crystals, our DFT code's and VASP's mean charges of an element differed by 0.01 e in the median, and by about 0.3 e at most, in perchlorates, where our DFT code's match a calculation with all the electrons."}, "notes": ["A Bader charge is not an oxidation state: in a salt it's usually smaller, and in an alloy it also counts how the atoms share the space.", "Our own script averages the atoms' charges, and gives any maximum of the density on a bond between two like atoms of a non-metal or metalloid to those atoms.", "The values leave out spin–orbit coupling.", "The remaining notes are on the crystal's structure and ground state.", "Without spin–orbit coupling, a narrow gap in r²SCAN+rVV10 of a compound of Sb, Te, Hg or Tl can be too wide as well as too narrow.", "With spin–orbit coupling a gap in r²SCAN+rVV10 is usually too narrow, so it needn't be nearer the real one than the gap without."], "structure": {"cell": {"a": 4.384, "b": 14.563, "c": 10.844}, "sites": [["Sr", "4c", 0, 0.2769, 0.25], ["La", "4a", 0, 0, 0], ["Au", "4c", 0, 0.5228, 0.25], ["Te", "8f", 0, 0.346, 0.5662], ["S", "4c", 0, 0.923, 0.25]], "relaxed_in": "r²SCAN+rVV10", "starting_structure": "a calculated one from the Open Quantum Materials Database"}, "values": {"mean_charges_e": {"Sr": 1.51, "La": 1.77, "Au": -0.3, "Te": -0.95, "S": -1.08}, "mean_basin_volumes_Å3": {"Sr": 20.0, "La": 21.6, "Au": 25.1, "Te": 39.9, "S": 26.5}}, "ground_state": {"method": "r²SCAN+rVV10", "program": "our DFT code", "energy_above_hull_meV_per_atom": 98, "magnetic_order": "none"}, "run_times": {"this_property": ["Our DFT code, r²SCAN+rVV10 single point with Bader charges (12 atoms, 120 k-points): 37 s on 4 vCPUs (AMD EPYC)."]}}